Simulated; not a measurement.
{"material": "amorphous SiO₂/largely crystalline HfO₂ with an oxide layer of 75% Ba and 25% Ge", "family": "dipole layers between amorphous silica and largely crystalline hafnia", "design": {"dopant": "Ba", "codopant": "Ge", "share": 25}, "added_cations_1e14_per_cm2": {"Ba": 5.44, "Ge": 1.81}, "method": "Learned potentials made this structure. NEP89 quenched the two films, and PET-MAD relaxed them, and then, with every mass set to 25 u, melted the middle of the stack at 5000 K, held it at 3200 K for 4.5 ps, cooled it to 1400 K in 9 ps and then to 100 K, and relaxed it. r²SCAN at 500 eV (PAW, Γ point, dipole correction) then relaxed it for up to 12 steps, towards 0.12 eV/Å. Atoms tagged 0 stayed where the potentials put them, and those tagged 2 moved as one body. The undoped stacks' and crystalline oxides' values were calculated beforehand in the DFT code, with the same PAW files. A threshold shift is the vacuum step of a blank, which is the same stack with a layer of HfO₂, less this stack's.", "check_against_measurements": "This method missed its check: for six elements, differences between mean shifts were 0.32 V off, where 0.25 was allowed and predicting no change gives 0.44. That supports a large change's direction, and not its size. The other quantities are unchecked. No measured shift was compared for Ba. No measured shift was compared for Ge.", "limits": "There is no silicon channel, gate metal or fixed charge, and the layer was put at the interface by hand. The potentials have no explicit long-range electrostatics. PET-MAD's energies favour large dipoles more than r²SCAN's do, so it probably exaggerates differences between layers. The slab's free faces can set its gap. The melt's height is fixed by an assumed volume for each oxide, which the added thickness mostly repeats.", "note": "This is one small glass. Its step scatters from glass to glass by 0.6 to 1.2 V, depending on the layer, so only the mean of many is a prediction. A state's shares are as the DFT code divides it among the atoms, and another division would give other shares.", "zero_of_the_shifts": "The blank only adds HfO₂ to HfO₂, which should shift nothing, yet its vacuum step lies 0.26 ± 0.05 V from that of the stack with no layer, for an unknown cause. So the zero of these shifts is unsure by about that much, and those from the blank were mostly more negative than the measured ones.", "threshold_shift_of_all_cells_V": {"mean": -1.152, "standard_error": 0.093, "cells": 126, "mean_from_the_stack_with_no_layer": -0.889}, "r2SCAN": {"vacuum_step_hafnia_less_silica_eV": -0.501, "slab_gap_eV": 4.227, "highest_filled_state_shares": {"O": 0.94, "Si": 0.0, "Hf": 0.01, "Ba": 0.03, "Ge": 0.02}, "lowest_empty_state_shares": {"O": 0.64, "Si": 0.07, "Hf": 0.11, "Ba": 0.17, "Ge": 0.02}, "threshold_shift_V": -0.67, "largest_force_left_eV_per_angstrom": 0.101, "dopants": {"Ba": {"effective_coordination_number": 4.9, "oxygen_bond_angstrom": 2.668, "share_of_its_oxygens_on_Si": 0.35, "share_of_its_oxygens_on_Hf": 0.52}, "Ge": {"effective_coordination_number": 3.88, "oxygen_bond_angstrom": 1.756, "share_of_its_oxygens_on_Si": 0.0, "share_of_its_oxygens_on_Hf": 0.62}}, "Si_O_Si_bridges": 46, "oxygens_on_one_Si": 4, "O_O_bonds": 0}, "structure_from_the_learned_potentials": {"cell_angstrom": [10.5, 10.5, 29.0], "elements": "O O O O O Si Si O O O O O O O Si O O Si O O O Si Si Si Si O O Si O O O Si O Si O O O O O O O Si O O O Si O Si O O Si Si O O Si O Si O O Si Si O O O Si O Si O O Si O Si Hf Hf Hf Hf Hf O O O O Hf O O Hf O Hf Hf Hf O O O O Hf O Hf O O O O O O O O O O O O O O O Hf Hf O Hf O Hf O O O Hf O Hf O O O O Hf O Hf O Hf Hf Hf O O O O O O O O O Hf O Ba O O Ge O Ba O Ba Ba O O O Ba Ba O O Ge", "tags": "111011110011111000011110100010110000011011011000010000010010110001100001212121212122212122111222111222212211211212212212111122111111212212212211111111111111111111", "positions_angstrom": [[4.047, 8.936, 11.997], [2.602, 7.574, 10.289], [2.181, 4.838, 9.823], [6.349, 4.383, 5.518], [6.962, 8.966, 9.065], [3.638, 7.382, 11.6], [1.556, 4.039, 11.114], [5.005, 6.577, 11.231], [3.03, 7.819, 5.871], [0.044, 4.913, 8.249], [10.448, 0.477, 9.381], [7.614, 2.304, 12.13], [7.845, 10.233, 11.266], [7.044, 4.885, 11.249], [2.828, 10.072, 11.877], [4.617, 9.996, 6.039], [5.6, 1.878, 5.525], [1.66, 4.864, 8.305], [2.139, 3.711, 7.273], [2.907, 6.707, 12.845], [7.539, 7.515, 11.207], [6.68, 3.288, 11.254], [2.486, 8.842, 9.222], [7.954, 4.515, 5.783], [6.502, 6.323, 10.694], [3.749, 8.804, 8.22], [10.024, 2.492, 7.204], [2.183, 3.877, 5.652], [6.532, 2.816, 9.714], [4.959, 3.397, 7.598], [1.686, 9.652, 12.911], [10.309, 1.829, 10.204], [3.728, 3.622, 5.222], [8.817, 10.15, 5.919], [9.662, 0.844, 5.187], [1.021, 2.878, 5.057], [1.15, 9.013, 8.217], [2.85, 3.541, 12.002], [6.485, 6.42, 9.07], [2.187, 6.271, 7.71], [0.541, 4.831, 12.018], [3.894, 2.411, 11.449], [5.723, 0.973, 7.997], [9.452, 8.619, 9.839], [2.437, 10.086, 10.269], [6.803, 7.678, 8.07], [1.872, 5.429, 5.243], [10.202, 9.527, 8.701], [5.679, 7.827, 6.9], [5.261, 3.078, 12.033], [5.149, 3.364, 5.97], [10.038, 2.383, 5.576], [9.385, 9.998, 7.42], [8.171, 4.303, 7.398], [5.798, 0.552, 6.415], [4.057, 2.216, 9.834], [9.48, 3.697, 8.146], [8.848, 3.365, 5.036], [9.917, 1.369, 11.689], [4.233, 8.568, 6.705], [7.901, 8.893, 10.391], [9.258, 2.934, 9.566], [7.244, 10.468, 6.035], [8.555, 5.945, 5.266], [9.135, 7.288, 5.985], [1.182, 2.628, 10.363], [5.297, 2.338, 8.777], [8.223, 7.359, 7.344], [0.26, 7.228, 6.163], [1.817, 6.752, 6.198], [8.934, 8.699, 5.184], [8.485, 0.908, 12.252], [0.946, 1.319, 23.527], [5.192, 4.804, 19.787], [3.541, 3.069, 22.442], [10.42, 8.275, 19.818], [8.789, 6.569, 22.419], [3.816, 3.01, 20.199], [2.424, 4.818, 22.147], [6.7, 1.366, 18.136], [7.669, 4.82, 22.135], [2.505, 3.159, 18.566], [4.912, 3.073, 23.916], [7.354, 10.063, 23.952], [6.206, 1.318, 23.539], [9.023, 10.166, 20.294], [3.542, 6.571, 22.44], [7.876, 3.084, 18.449], [8.787, 10.069, 22.418], [2.098, 3.067, 23.964], [9.198, 4.887, 18.358], [1.095, 6.583, 19.869], [1.286, 4.755, 18.103], [6.206, 4.819, 23.536], [10.156, 3.069, 23.894], [0.95, 4.816, 23.529], [2.451, 10.328, 16.455], [4.537, 1.022, 15.101], [8.842, 8.301, 18.539], [4.951, 1.325, 21.957], [4.951, 8.319, 21.956], [7.355, 6.569, 23.95], [2.096, 6.569, 23.956], [3.765, 10.116, 20.244], [7.67, 8.318, 22.132], [10.198, 1.322, 21.938], [6.31, 3.002, 20.027], [9.083, 3.051, 20.228], [10.199, 8.323, 21.939], [6.65, 4.764, 18.354], [2.63, 2.872, 16.366], [6.208, 8.316, 23.534], [7.882, 6.432, 18.583], [7.354, 3.07, 23.952], [0.95, 8.32, 23.527], [3.792, 6.562, 20.29], [3.539, 10.072, 22.439], [4.91, 10.072, 23.911], [6.348, 8.228, 14.726], [2.095, 10.07, 23.96], [2.415, 9.982, 18.586], [9.073, 6.511, 20.332], [5.268, 1.318, 19.722], [6.265, 9.866, 19.584], [10.157, 6.57, 23.894], [4.91, 6.571, 23.916], [1.127, 3.138, 20.101], [4.944, 8.297, 19.882], [1.214, 8.383, 18.13], [2.516, 6.546, 18.185], [3.836, 4.841, 18.314], [0.033, 4.846, 19.861], [8.787, 3.07, 22.419], [10.498, 1.349, 19.861], [2.423, 1.321, 22.144], [10.198, 4.817, 21.941], [3.986, 1.321, 18.09], [2.425, 8.323, 22.146], [4.949, 4.824, 21.956], [3.819, 8.323, 18.218], [10.154, 10.075, 23.893], [7.67, 1.318, 22.141], [7.887, 6.722, 16.591], [7.983, 10.201, 18.482], [8.247, 3.237, 16.493], [3.388, 4.733, 14.56], [2.611, 6.48, 16.214], [8.642, 0.423, 13.736], [3.418, 1.307, 16.34], [9.262, 1.265, 18.259], [0.195, 7.314, 12.313], [9.396, 7.849, 14.602], [9.864, 5.016, 15.958], [0.072, 10.109, 15.259], [3.53, 1.015, 12.15], [1.03, 10.002, 20.089], [1.479, 1.332, 18.424], [6.965, 1.462, 15.314], [3.95, 8.611, 14.949], [8.053, 9.687, 16.452], [6.272, 6.805, 19.724], [7.872, 8.128, 15.493]]}, "structure_after_r2SCAN": {"cell_angstrom": [10.5, 10.5, 29.0], "elements": "O O O O O Si Si O O O O O O O Si O O Si O O O Si Si Si Si O O Si O O O Si O Si O O O O O O O Si O O O Si O Si O O Si Si O O Si O Si O O Si Si O O O Si O Si O O Si O Si Hf Hf Hf Hf Hf O O O O Hf O O Hf O Hf Hf Hf O O O O Hf O Hf O O O O O O O O O O O O O O O Hf Hf O Hf O Hf O O O Hf O Hf O O O O Hf O Hf O Hf Hf Hf O O O O O O O O O Hf O Ba O O Ge O Ba O Ba Ba O O O Ba Ba O O Ge", "tags": "111011110011111000011110100010110000011011011000010000010010110001100001212121212122212122111222111222212211211212212212111122111111212212212211111111111111111111", "positions_angstrom": [[4.014, 8.917, 11.903], [2.543, 7.573, 10.239], [2.189, 4.845, 9.816], [6.349, 4.383, 5.518], [6.942, 8.985, 9.025], [3.601, 7.364, 11.529], [1.566, 4.019, 11.093], [4.942, 6.555, 11.11], [3.03, 7.819, 5.871], [0.044, 4.913, 8.249], [10.441, 0.479, 9.368], [7.674, 2.356, 12.074], [7.843, 10.32, 11.125], [7.009, 4.913, 11.262], [2.798, 10.055, 11.811], [4.617, 9.996, 6.039], [5.6, 1.878, 5.525], [1.66, 4.864, 8.305], [2.139, 3.711, 7.273], [2.85, 6.666, 12.743], [7.474, 7.57, 11.185], [6.678, 3.31, 11.234], [2.476, 8.85, 9.202], [7.954, 4.515, 5.783], [6.472, 6.35, 10.684], [3.749, 8.804, 8.22], [10.024, 2.492, 7.204], [2.183, 3.877, 5.652], [6.537, 2.849, 9.691], [4.959, 3.397, 7.598], [1.639, 9.589, 12.799], [10.343, 1.837, 10.177], [3.728, 3.622, 5.222], [8.817, 10.15, 5.919], [9.662, 0.844, 5.187], [1.021, 2.878, 5.057], [1.15, 9.013, 8.217], [2.865, 3.534, 11.972], [6.514, 6.413, 9.056], [2.187, 6.271, 7.71], [0.494, 4.757, 11.973], [3.892, 2.39, 11.432], [5.723, 0.973, 7.997], [9.429, 8.614, 9.816], [2.438, 10.115, 10.203], [6.803, 7.678, 8.07], [1.872, 5.429, 5.243], [10.202, 9.527, 8.701], [5.679, 7.827, 6.9], [5.283, 3.007, 12.029], [5.149, 3.364, 5.97], [10.038, 2.383, 5.576], [9.385, 9.998, 7.42], [8.171, 4.303, 7.398], [5.798, 0.552, 6.415], [4.065, 2.226, 9.817], [9.48, 3.697, 8.146], [8.848, 3.365, 5.036], [9.964, 1.39, 11.669], [4.233, 8.568, 6.705], [7.879, 8.919, 10.352], [9.272, 2.937, 9.564], [7.244, 10.468, 6.035], [8.555, 5.945, 5.266], [9.135, 7.288, 5.985], [1.223, 2.621, 10.294], [5.302, 2.341, 8.774], [8.223, 7.359, 7.344], [0.26, 7.228, 6.163], [1.817, 6.752, 6.198], [8.934, 8.699, 5.184], [8.509, 0.933, 12.157], [0.5, 1.162, 23.022], [4.754, 4.661, 19.273], [3.095, 2.912, 21.937], [9.968, 8.141, 19.329], [8.343, 6.412, 21.914], [3.378, 2.894, 19.717], [1.978, 4.661, 21.641], [6.266, 1.212, 17.66], [7.223, 4.663, 21.629], [2.06, 3.012, 18.108], [4.466, 2.916, 23.41], [6.908, 9.906, 23.447], [5.76, 1.16, 23.033], [8.57, 9.988, 19.783], [3.096, 6.414, 21.934], [7.426, 2.936, 17.938], [8.341, 9.912, 21.913], [1.652, 2.91, 23.458], [8.774, 4.715, 17.833], [0.64, 6.446, 19.402], [0.87, 4.628, 17.651], [5.76, 4.662, 23.03], [9.71, 2.912, 23.389], [0.504, 4.659, 23.024], [2.092, 10.188, 16.061], [4.162, 0.92, 14.728], [8.444, 8.135, 17.99], [4.505, 1.168, 21.452], [4.505, 8.162, 21.45], [6.909, 6.412, 23.445], [1.651, 6.412, 23.451], [3.343, 9.969, 19.77], [7.224, 8.161, 21.626], [9.752, 1.165, 21.432], [5.871, 2.874, 19.533], [8.634, 2.865, 19.697], [9.753, 8.166, 21.434], [6.21, 4.6, 17.834], [2.183, 2.735, 15.925], [5.762, 8.159, 23.029], [7.465, 6.255, 18.047], [6.908, 2.913, 23.447], [0.504, 8.163, 23.021], [3.347, 6.402, 19.762], [3.093, 9.915, 21.933], [4.464, 9.915, 23.405], [5.982, 7.854, 14.109], [1.65, 9.913, 23.454], [2.003, 9.854, 18.167], [8.622, 6.353, 19.817], [4.848, 1.184, 19.255], [5.824, 9.716, 19.112], [9.711, 6.413, 23.388], [4.464, 6.414, 23.41], [0.669, 2.979, 19.616], [4.536, 8.147, 19.394], [0.785, 8.272, 17.669], [2.073, 6.419, 17.787], [3.427, 4.683, 17.764], [-0.417, 4.695, 19.36], [8.341, 2.913, 21.914], [10.034, 1.185, 19.35], [1.977, 1.164, 21.639], [9.752, 4.66, 21.436], [3.545, 1.224, 17.664], [1.979, 8.166, 21.64], [4.503, 4.667, 21.451], [3.403, 8.197, 17.742], [9.708, 9.918, 23.387], [7.224, 1.161, 21.636], [7.444, 6.473, 16.067], [7.506, 10.012, 17.982], [7.794, 3.083, 15.992], [3.388, 4.695, 14.558], [2.154, 6.415, 15.821], [8.575, 0.371, 13.61], [2.997, 1.188, 15.908], [8.843, 1.01, 17.694], [0.215, 7.288, 12.228], [9.061, 7.7, 14.259], [9.482, 4.79, 15.382], [-0.347, 9.856, 15.305], [3.498, 0.994, 12.086], [0.591, 9.868, 19.635], [1.027, 1.181, 17.939], [6.57, 1.276, 14.848], [3.648, 8.48, 14.751], [7.399, 9.422, 15.991], [5.833, 6.657, 19.165], [7.444, 7.881, 14.976]]}, "run_times": ["melt and quench of 2 cells with the learned potential PET-MAD, 64 runs (162 atoms): 2,371 to 5,927 s each on 4 vCPUs (AMD EPYC, Intel Xeon).", "r²SCAN relaxation, 126 runs (162 atoms): 121 to 983 s each on 16 vCPUs (AMD EPYC, Intel Xeon).", "HSE06 single point, 4 runs (162 atoms): 377 to 1,024 s each on 16 vCPUs (AMD EPYC, Intel Xeon).", "r²SCAN relaxation (162 atoms): 635 s on 16 vCPUs (AMD EPYC)."]}